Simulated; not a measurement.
{"reaction": "[Fe(CN)₂(H₂O)₄]⁺ + e⁻ ⇌ [Fe(CN)₂(H₂O)₄]", "what": "Reduction of Fe(III) with 2 × cyanide, at a net charge of +1, to Fe(II), with no proton", "ligand": {"name": "cyanide", "as_a_neutral_molecule": "HCN", "SMILES_without_its_movable_protons,_and_with_its_donors_numbered": "[C-:1]#[N:2]"}, "about": "An equilibrium in water at 25 °C and infinite dilution, of the sort that decides what wet etches, cleans and polishes dissolve and keep in solution. A complex here has one central atom, and is given in its lowest form found, with whatever number of bound waters that has. Ions and ligands are crossed to fill series, so many of these species would really precipitate, polymerise or react further, or form too slowly to be seen, and none of that is considered.", "series": ["Reduction of M(III) with 2 × cyanide, at a net charge of +1, to M(II), with no proton", "Reduction of Fe(III) with 2 × L, at a net charge of +1, to Fe(II), with no proton", "Reduction of Fe(III) with n × cyanide, at a net charge of +3 − n, to Fe(II), with no proton", "Reduction of Fe(III) with 2 × cyanide, at a net charge of q, to Fe(II), with no proton"], "method": {"solvent": "There are two models of the water, both inside a continuum. The fuller one gives each solute 12 explicit outer waters, beyond any that are bound to its centre. The other has no outer waters. The continuum has no hydrogen bonds, and hydrates small or highly charged ions too weakly, so without outer waters a reaction that neutralises charge is often too favourable by many powers of ten.", "structures": "The learned potential OrbMol-v2, with a cheap continuum and corrections from DFT, searched the number of bound waters, the donors, the protons' places, the shape and the conformation. The lowest forms were then relaxed in B3LYP-D4 by PySCF, in C-PCM water with SMD's radii, with def2-SVP on H to F, def2-TZVP on heavier atoms (less the main groups' f functions), and diffuse functions on N, chalcogens and halogens. They were ranked by their free energy in ωB97M-V, the main method, less 8 kJ/mol for each bound water, which is our estimate of its gain from outer waters. The lowest was given outer waters, as were any close second and any likely form with one or two more bound waters, which may last only among outer ones. The lowest of those was then taken, by that method and the potential's vibrations, or by DFT's own where those were in doubt. It's used in every method. The model with no outer waters uses the form from which that cluster was begun, which needn't be its own lowest. Except under its clusters, a species is described below as it is with no outer waters.", "outer_waters": "The learned potential searched about 250 arrangements of the outer waters on that form, and B3LYP-D4 relaxed the whole of the likeliest cluster in which the solute keeps its protons and ligands. Its vibrations are from one-sided differences of DFT's forces, less the potential's estimate of their anharmonic error. A solute X has the chemical potential of X(H₂O)₁₂, less that of (H₂O)₁₂ at a twelfth of the liquid's concentration. One minimum so stands for the liquid's many arrangements. Bound waters may come off as it relaxes, which leaves more than 12 outer ones, and those further ones are subtracted at water's own chemical potential. The solute's conformation isn't searched again among the waters, so it may keep an inner hydrogen bond that they would really open. A free ligand, or an ion with only water's ligands, usually has the mean of two or three independent searches. Any CCSD(T) value with outer waters is ωB97M-V's, plus what CCSD(T) changes in the reaction without them, in which each proton is for this counted as H₃O⁺ less H₂O. There is none if a species has another form among the waters.", "free_energies": "All methods share the terms for nuclear motion: a rigid rotor with B3LYP-D4's unscaled harmonic vibrations, from differences of its forces, with Grimme's free-rotor entropy for modes under about 100 cm⁻¹. Small imaginary wavenumbers, which waters' nearly free turns often give, count as real. The terms include the spin's multiplicity and the symmetry number, which for a complex and its clusters is that of its donors on the nearest ideal polyhedron, halved if it's chiral and its ligand isn't. A linear complex has the whole molecule's, if that is larger. Other forms, conformers and orbital degeneracy aren't counted. Solutes are at 1 mol/L, and water is the pure liquid.", "stand_ins": "So it searched again, with a closed-shell element standing in for the centre, for the forms of [Fe(CN)₂(H₂O)₄]⁺. DFT relaxed both results with the real element, and the second was taken if it was clearly lower or a new form.", "energies": "Final energies are single points by PySCF, in the def2-TZVPD basis with density fitting, in SMD's continuum of water at 25 °C, with SMD18's radii for Br and I and at least 2 Å for each metal. Elements past Kr have def2's scalar-relativistic core potentials, and there is no other relativity, no spin–orbit coupling and no counterpoise correction. The second continuum is C-PCM, with 1.2 times the van der Waals radii (1.32 Å for H, and at least 2.4 Å for metals) and no surface tensions. The values in a vacuum are on the same structures. There most ions with two or more negative charges don't bind their last electrons, which only the basis holds in. Open shells are unrestricted. Several fillings of the centre's open shell were tried where its levels lie close. ", "water": "With outer waters, a water molecule's chemical potential is the step from (H₂O)₁₂ to (H₂O)₁₃, by the means of about 16 searches of each. Without them, it's that of one molecule in the continuum, at 55.34 mol/L.", "protons": "With outer waters, the proton's chemical potential is calculated, as the step from (H₂O)₁₂ to H⁺(H₂O)₁₂. Without them it isn't calculated: its hydration free energy is −1112.5 kJ/mol, which Tissandier and colleagues derived from measurements (as given by Kelly, Cramer and Truhlar, J. Phys. Chem. B 111, 408).", "electrons": "The electron is at the standard hydrogen electrode, with H₂ gas at 1 bar calculated in the same method.", "properties": "Charges, spins and Wiberg's bond orders are of ωB97M-V's orbitals in SMD, in intrinsic atomic orbitals that are built on the free atoms' Hartree–Fock orbitals. The frontier levels are that calculation's too, where the lowest empty one is often a diffuse state, and the dipole is about the centre of mass.", "tests": "Of 464 species that were searched again with twice the starts, 13 came out over 14 kJ/mol lower with outer waters, which is 2.5 powers of ten in a constant, and 13 as much higher. The largest fall was 25 kJ/mol. Of 925 searches of outer waters on ions that had several, 1 ended over 25 kJ/mol above their middle one, or the lower of two. Such a stray is left out, but wouldn't be noticed in a complex with a ligand, which nearly always has only one. In 189 reactions with no outer waters, ωB97M-V/def2-QZVPPD was 2.9 kJ/mol from the main method on average (4.2% of their free energies' mean size). In 189 reactions with no outer waters, ωB97M-V by Psi4 was 0.9 kJ/mol from the main method on average (1.3% of their free energies' mean size).", "runs": "The runs below include those on rival forms, whose warnings needn't apply to the forms that are used."}, "results": [{"model": "with 12 outer waters", "equation": "[Fe(CN)₂(H₂O)₄]⁺ + e⁻ ⇌ [Fe(CN)₂(H₂O)₄]", "known_error": "Against 76 potentials that were measured, or follow from measured constants, ωB97M-V's values with 12 outer waters were 0.20 V off on average (34% of their mean size), with a mean error of +0.12. The other methods' average misses were: PBE0-D3(BJ) 0.19, r²SCAN-D4 0.31, CCSD(T) 0.08 (on 12). Between like-charged cases that differ only in the ion or the ligand, the 104 changes were off by 35% of their measured mean size, and 96% of the 83 of 0.2 V or more had the right sign. Within one oxidation state, the 46 changes were off by 14% of their measured mean size, and 100% of the 35 of 0.2 V or more had the right sign. The check of ωB97M-V, whose marks were 0.3 V, 50% and 85%, was passed. For the 4 with this case's charges, the mean error was +0.19. For the 5 with this ion, the mean error was +0.23, with a standard deviation of 0.18. Too few have this ligand to give an error for those.", "scatter": "Independent searches of one solute's outer waters scatter by about 6 kJ/mol, which here is a standard deviation of about 0.08 in the value.", "standard potential against the hydrogen electrode, in V": {"ωB97M-V": 0.99, "PBE0-D3(BJ)": 1.11, "r²SCAN-D4": 0.2}, "agreement": "The 3 methods agree in sign, and span 0.91, or 92% of ωB97M-V's value. They share the structures and the model of the water, whose errors aren't in that spread."}, {"model": "with no outer waters", "equation": "[Fe(CN)₂(H₂O)₄]⁺ + e⁻ ⇌ [Fe(CN)₂(H₂O)₄]", "known_error": "Against 76 potentials that were measured, or follow from measured constants, ωB97M-V's values with no outer waters were 0.47 V off on average (83% of their mean size), with a mean error of +0.43. The other methods' average misses were: PBE0-D3(BJ) 0.36, r²SCAN-D4 0.27, LC-ωPBE-D3(BJ) 0.44, CCSD(T) 0.29 (on 12). Between like-charged cases that differ only in the ion or the ligand, the 104 changes were off by 29% of their measured mean size, and 99% of the 83 of 0.2 V or more had the right sign. Within one oxidation state, the 46 changes were off by 18% of their measured mean size, and 100% of the 35 of 0.2 V or more had the right sign. The check of ωB97M-V, whose marks were 0.3 V, 50% and 85%, was missed. For the 4 with this case's charges, the mean error was +0.48. For the 5 with this ion, the mean error was +0.36, with a standard deviation of 0.45. Too few have this ligand to give an error for those.", "standard potential against the hydrogen electrode, in V": {"ωB97M-V": 1.6, "PBE0-D3(BJ)": 1.5, "r²SCAN-D4": 0.67, "LC-ωPBE-D3(BJ)": 1.29}, "agreement": "The 4 methods agree in sign, and span 0.93, or 58% of ωB97M-V's value. They share the structures and the model of the water, whose errors aren't in that spread.", "in_another_continuum": {"ωB97M-V in C-PCM": 1.93}}], "free_energy's_parts_kJ_per_mol, with H₂ as the reductant": {"ωB97M-V energy in a vacuum": 729.5, "ωB97M-V SMD solvation": 280.3, "the protons' cited hydration": -1112.5, "B3LYP-D4 nuclear motion, with spin and symmetry": -51.2, "total with no outer waters": -153.9, "ωB97M-V change to the model with outer waters": 58.2, "total with 12 outer waters": -95.7}, "species": [{"species": "[Fe(CN)₂(H₂O)₄]⁺", "spin": "doublet", "spins_tried": ["sextet", "doublet"], "ωB97M-V_⟨S²⟩": 0.78, "coordination_number": 6, "shape": "octahedral", "opposite_each_other": ["C of CN and H₂O", "C of CN and H₂O", "H₂O and H₂O"], "bonds_to_the_centre": [{"donor": "C of CN", "B3LYP-D4_lengths_Å": [1.917, 1.919], "ωB97M-V_bond_orders": [0.64, 0.64]}, {"donor": "H₂O", "B3LYP-D4_lengths_Å": [1.939, 1.939, 2.014, 2.014], "ωB97M-V_bond_orders": [0.36, 0.36, 0.22, 0.23]}], "ωB97M-V_charges_e": {"Fe": 1.31, "CN, on average": -0.56, "H₂O, on average": 0.21}, "ωB97M-V_spin_on_the_centre": 1.07, "most_positive_proton": {"on": "O", "ωB97M-V_charge_e": 0.457, "B3LYP-D4_bond_length_Å": 0.973}, "ωB97M-V_levels_eV": {"highest filled": -11.189, "lowest empty": -1.128}, "ωB97M-V_dipole_D": 17.43, "ωB97M-V_SMD_solvation_energy_kJ_per_mol": -441.6, "B3LYP-D4_zero_point_energy_kJ_per_mol": 313.6, "symmetry_number": 2, "searched": {"relaxations by the learned potential": 1408, "constitutions ranked by DFT": 175, "forms that DFT began to relax": 39}, "other_forms": [{"form": "[Fe(CN)(HCN)(OH)(H₂O)₃]⁺", "spin": "sextet", "shape": "octahedral", "donors": {"N of HCN": 1, "C of CN": 1, "H₂O": 3, "OH": 1}, "the_ligands'_movable_protons_are_on": {"C": 1}, "free_energy_above_it_with_no_outer_waters_kJ_per_mol": {"ωB97M-V": -14.5, "PBE0-D3(BJ)": -38.3, "r²SCAN-D4": -5.0, "LC-ωPBE-D3(BJ)": 4.8}}, {"form": "[Fe(CN)₂(H₂O)₄]⁺", "spin": "sextet", "shape": "octahedral", "donors": {"C of CN": 2, "H₂O": 4}, "free_energy_above_it_with_no_outer_waters_kJ_per_mol": {"ωB97M-V": -9.0, "PBE0-D3(BJ)": -32.0, "r²SCAN-D4": 12.2, "LC-ωPBE-D3(BJ)": 15.5}}, {"form": "[Fe(CN)₂(H₂O)₄]⁺", "spin": "doublet", "shape": "octahedral", "donors": {"C of CN": 2, "H₂O": 4}, "free_energy_above_it_with_no_outer_waters_kJ_per_mol": {"ωB97M-V": 3.1, "PBE0-D3(BJ)": 3.1, "r²SCAN-D4": 3.1, "LC-ωPBE-D3(BJ)": 3.1}}], "B3LYP-D4_harmonic_wavenumbers_cm⁻¹": "91 102 106 125 135 152 180 182 194 205 220 229 242 363 366 391 402 408 424 427 450 463 513 520 537 542 542 720 740 751 800 1589 1592 1594 1606 2260 2263 3698 3703 3721 3723 3779 3781 3797 3797", "B3LYP-D4_atoms_Å": "Fe 0.000 0.000 0.000; C -0.382 1.437 1.212; N -0.618 2.294 1.967; C 0.279 1.368 -1.314; N 0.454 2.181 -2.131; O -0.329 -1.462 1.346; O 1.876 0.019 0.488; O 0.427 -1.526 -1.243; O -1.873 -0.155 -0.479; H -0.527 -1.179 2.255; H 0.390 -2.114 1.419; H 2.389 -0.741 0.156; H 2.395 0.820 0.297; H 0.707 -1.283 -2.142; H -0.291 -2.175 -1.353; H -2.337 -0.881 -0.023; H -2.437 0.636 -0.403", "forms_compared_with_outer_waters": {"about": "Each is from its own search, and as DFT left it. Their free energies are by ωB97M-V and B3LYP-D4's vibrations, since the learned potential's were in doubt here.", "forms": [{"form": "[Fe(CN)₂(H₂O)₄]⁺", "spin": "doublet", "shape": "octahedral", "donors": {"C of CN": 2, "H₂O": 4}, "free_energy_kJ_per_mol": 0}, {"form": "[Fe(CN)₂(H₂O)₄]⁺", "spin": "sextet", "shape": "octahedral", "donors": {"C of CN": 2, "H₂O": 4}, "free_energy_kJ_per_mol": 5}, {"form": "[Fe(CN)(HCN)(OH)(H₂O)₃]⁺", "spin": "sextet", "shape": "octahedral", "donors": {"N of HCN": 1, "C of CN": 1, "H₂O": 3, "OH": 1}, "the_ligands'_movable_protons_are_on": {"C": 1}, "free_energy_kJ_per_mol": 24}]}, "its_clusters_with_outer_waters": [{"hydrogen_bonds_given_to_the_outer_waters": 8, "hydrogen_bonds_taken_from_them": 2, "ωB97M-V_charge_on_them_e": 0.61, "B3LYP-D4_bonds_to_the_centre_Å": {"C of CN": [1.927, 1.929], "H₂O": [1.928, 1.931, 1.976, 1.979]}, "ωB97M-V_chemical_potential_less_that_with_no_outer_waters_kJ_per_mol": -73.8}], "the_first_cluster's_B3LYP-D4_atoms_Å": "Fe 0.000 0.000 0.000; C -0.401 1.079 1.545; N -0.639 1.694 2.508; C 0.082 1.639 -1.015; N 0.194 2.604 -1.662; O -0.070 -1.716 0.983; O 1.885 0.139 0.396; O 0.414 -1.154 -1.550; O -1.880 -0.199 -0.381; H -0.198 -1.703 1.971; H 0.724 -2.288 0.815; H 2.497 -0.450 -0.131; H 2.277 1.059 0.395; H 0.996 -0.883 -2.302; H -0.224 -1.873 -1.812; H -2.277 -1.086 -0.136; H -2.485 0.517 -0.039; O 3.489 -1.432 -1.033; H 3.218 -1.152 -1.942; H 4.439 -1.253 -0.960; O -2.472 -3.439 2.667; H -2.269 -4.385 2.721; H -1.693 -2.984 3.066; O 2.158 -3.202 0.626; H 2.703 -2.699 -0.022; H 2.067 -4.097 0.264; O -2.933 -2.575 0.142; H -3.892 -2.635 0.014; H -2.755 -2.915 1.061; O 2.917 2.584 0.331; H 2.249 3.134 -0.112; H 3.024 2.983 1.209; O -0.741 0.322 5.017; H -0.021 0.605 5.602; H -0.705 0.939 4.253; O -0.310 -2.009 3.614; H -0.403 -1.200 4.174; H 0.619 -2.331 3.703; O 2.258 -2.991 3.423; H 2.964 -2.385 3.694; H 2.330 -3.048 2.444; O -1.340 -3.091 -2.063; H -0.933 -3.971 -2.031; H -1.922 -3.045 -1.269; O 2.325 -0.475 -3.310; H 2.396 0.509 -3.439; H 2.378 -0.871 -4.193; O -3.429 1.769 0.512; H -3.037 2.065 1.350; H -4.330 1.493 0.743; O 2.394 2.229 -3.541; H 1.665 2.495 -2.940; H 3.191 2.620 -3.151"}, {"species": "[Fe(CN)₂(H₂O)₄]", "spin": "quintet", "spins_tried": ["quintet", "singlet"], "ωB97M-V_⟨S²⟩": 6.011, "coordination_number": 6, "shape": "octahedral", "opposite_each_other": ["C of CN and C of CN", "H₂O and H₂O", "H₂O and H₂O"], "bonds_to_the_centre": [{"donor": "C of CN", "B3LYP-D4_lengths_Å": [2.144, 2.144], "ωB97M-V_bond_orders": [0.32, 0.32]}, {"donor": "H₂O", "B3LYP-D4_lengths_Å": [2.22, 2.221, 2.225, 2.233], "ωB97M-V_bond_orders": [0.13, 0.13, 0.12, 0.12]}], "ωB97M-V_charges_e": {"Fe": 1.35, "CN, on average": -0.83, "H₂O, on average": 0.08}, "ωB97M-V_spin_on_the_centre": 3.79, "most_positive_proton": {"on": "O", "ωB97M-V_charge_e": 0.429, "B3LYP-D4_bond_length_Å": 0.971}, "ωB97M-V_levels_eV": {"highest filled": -8.646, "lowest empty": 0.676}, "ωB97M-V_dipole_D": 3.47, "ωB97M-V_SMD_solvation_energy_kJ_per_mol": -161.3, "B3LYP-D4_zero_point_energy_kJ_per_mol": 290.5, "symmetry_number": 8, "searched": {"relaxations by the learned potential": 1056, "constitutions ranked by DFT": 135, "forms that DFT began to relax": 20}, "other_forms": [{"form": "[Fe(CN)₂(H₂O)₃]", "spin": "quintet", "shape": "trigonal bipyramidal", "donors": {"C of CN": 2, "H₂O": 3}, "free_energy_above_it_with_no_outer_waters_kJ_per_mol": {"ωB97M-V": -2.3, "PBE0-D3(BJ)": -8.5, "r²SCAN-D4": -6.6, "LC-ωPBE-D3(BJ)": -10.1}}, {"form": "[Fe(CN)₂(H₂O)₄]", "spin": "singlet", "shape": "octahedral", "donors": {"C of CN": 2, "H₂O": 4}, "free_energy_above_it_with_no_outer_waters_kJ_per_mol": {"ωB97M-V": 58.6, "PBE0-D3(BJ)": 89.6, "r²SCAN-D4": 26.1, "LC-ωPBE-D3(BJ)": 60.0}}], "B3LYP-D4_harmonic_wavenumbers_cm⁻¹": "57 60 90 93 94 99 103 121 121 134 140 146 154 196 217 242 253 266 272 281 295 310 325 331 344 348 353 504 511 517 533 1575 1576 1577 1578 2217 2219 3749 3749 3750 3753 3828 3828 3829 3831", "B3LYP-D4_atoms_Å": "Fe 0.000 0.000 0.000; C 0.421 2.084 -0.275; N 0.653 3.222 -0.428; C -0.426 -2.082 0.279; N -0.656 -3.221 0.430; O 2.158 -0.472 -0.266; O -2.155 0.471 0.251; O -0.371 -0.219 -2.191; O 0.334 0.226 2.185; H 0.115 0.405 -2.755; H 2.480 -1.273 0.178; H -2.467 1.277 -0.192; H 0.935 0.938 2.455; H 0.638 -0.565 2.659; H 2.783 0.229 -0.018; H -2.775 -0.227 -0.017; H -0.174 -1.099 -2.551", "forms_compared_with_outer_waters": {"about": "Each is from its own search, and as DFT left it. Their free energies are by ωB97M-V and the learned potential's vibrations, and are unsure by about 10 kJ/mol. ", "forms": [{"form": "[Fe(CN)₂(H₂O)₄]", "spin": "quintet", "shape": "octahedral", "donors": {"C of CN": 2, "H₂O": 4}, "free_energy_kJ_per_mol": 0}, {"form": "[Fe(CN)₂(H₂O)₃]", "spin": "quintet", "shape": "trigonal bipyramidal", "donors": {"C of CN": 2, "H₂O": 3}, "free_energy_kJ_per_mol": 21}]}, "its_clusters_with_outer_waters": [{"hydrogen_bonds_given_to_the_outer_waters": 8, "hydrogen_bonds_taken_from_them": 5, "ωB97M-V_charge_on_them_e": 0.28, "B3LYP-D4_bonds_to_the_centre_Å": {"C of CN": [2.15, 2.166], "H₂O": [2.18, 2.201, 2.205, 2.322]}, "ωB97M-V_chemical_potential_less_that_with_no_outer_waters_kJ_per_mol": -22.7}], "the_first_cluster's_B3LYP-D4_atoms_Å": "Fe 0.000 0.000 0.000; C 0.683 2.032 -0.167; N 0.959 3.165 -0.289; C -0.661 -2.056 0.159; N -0.971 -3.187 0.191; O 2.026 -0.683 0.540; O -2.076 0.585 -0.313; O 0.290 -0.248 -2.168; O -0.229 0.170 2.304; H -0.032 0.497 -2.733; H 1.910 -1.301 1.297; H -2.254 1.501 -0.660; H 0.288 0.923 2.685; H 0.207 -0.643 2.649; H 2.553 0.065 0.925; H -2.531 0.572 0.559; H -0.108 -1.070 -2.534; O -0.766 -2.705 -2.957; H -1.637 -2.652 -3.381; H -0.953 -3.000 -2.046; O -0.599 4.212 -2.393; H 0.074 4.056 -1.693; H -0.417 5.089 -2.762; O -2.829 0.864 2.333; H -1.919 0.519 2.514; H -3.429 0.393 2.928; O 3.381 1.330 1.800; H 2.661 1.725 2.348; H 3.635 2.032 1.182; O 0.647 6.984 2.742; H 1.369 7.060 3.387; H -0.092 7.465 3.148; O 0.145 -4.513 2.464; H -0.542 -4.734 3.112; H -0.346 -4.203 1.670; O 1.238 2.251 3.293; H 1.310 2.329 4.256; H 0.807 3.088 2.977; O -2.656 3.623 1.734; H -1.734 3.902 1.936; H -2.719 2.691 2.037; O -2.770 3.114 -0.985; H -2.722 3.411 -0.043; H -2.069 3.610 -1.458; O 1.322 -2.062 2.870; H 1.915 -2.077 3.635; H 0.927 -2.968 2.811; O 0.003 4.370 2.146; H 0.370 4.177 1.257; H 0.243 5.304 2.356; O -0.618 1.797 -3.763; H -1.548 1.633 -3.981; H -0.614 2.682 -3.331"}], "run_times": ["a search by a learned potential (OrbMol-v2, with a cheap continuum), with single points by B3LYP-D4 in C-PCM water in PySCF, 6 runs (3 to 20 atoms): 18 to 423 s each on 8 vCPUs (AMD EPYC).", "relaxation of the likeliest forms by B3LYP-D4 in C-PCM water, in PySCF, 9 runs (17 to 20 atoms): 114 to 1,678 s each on 8 vCPUs (AMD EPYC, Intel Xeon).", "a search by a learned potential (OrbMol-v2, with a cheap continuum), with single points and forces by B3LYP-D4 in C-PCM water in PySCF, 8 runs (17 to 20 atoms): 586 to 868 s each on 8 vCPUs (AMD EPYC).", "a search by a learned potential (OrbMol-v2, with a cheap continuum and a closed-shell stand-in for the centre), with single points and forces by B3LYP-D4 in C-PCM water in PySCF (17 atoms): 671 s on 8 vCPUs (Intel Xeon).", "relaxation of the likeliest forms by B3LYP-D4 in C-PCM water, in PySCF (3 atoms): 17 s on 4 vCPUs (AMD EPYC).", "vibrations by B3LYP-D4 in C-PCM water, in PySCF, 2 runs (2 to 3 atoms): 5 to 7 s each on 4 vCPUs (AMD EPYC).", "def2-TZVPD single points in PySCF, in four functionals in SMD water, and in ωB97M-V also in C-PCM and a vacuum, 25 runs (2 to 17 atoms): 5 to 932 s each on 4 vCPUs (AMD EPYC, Intel Xeon).", "vibrations by B3LYP-D4 in C-PCM water, in PySCF, 7 runs (14 to 17 atoms): 287 to 383 s each on 16 vCPUs (AMD EPYC, Intel Xeon).", "a search of outer waters by a learned potential (OrbMol-v2, with a cheap continuum), 5 runs (50 to 53 atoms): 544 to 1,246 s each on 32 vCPUs (AMD EPYC, Intel Xeon).", "relaxation with outer waters by B3LYP-D4 in C-PCM water, in PySCF, 4 runs (50 to 53 atoms): 1,118 to 1,431 s each on 16 vCPUs (AMD EPYC).", "def2-TZVPD single points in PySCF, in three functionals in SMD water, 4 runs (50 to 53 atoms): 1,383 to 1,649 s each on 16 vCPUs (AMD EPYC).", "relaxation with outer waters by B3LYP-D4 in C-PCM water, in PySCF (53 atoms): 1,534 s on 32 vCPUs (AMD EPYC).", "def2-TZVPD single points in PySCF, in three functionals in SMD water (53 atoms): 1,093 s on 32 vCPUs (AMD EPYC).", "vibrations with outer waters by B3LYP-D4 in C-PCM water, in PySCF, 12 runs (53 atoms): 1,561 to 2,442 s each on 32 vCPUs (AMD EPYC, Intel Xeon).", "relaxation by B3LYP-D4 in C-PCM water, in PySCF (2 atoms): 17 s on 4 vCPUs (AMD EPYC)."]}